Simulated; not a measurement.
{"formula": "Ga5Al7", "space_group": "C2/m", "property": "optical response and colour of a metal", "method": {"name": "r²SCAN", "program": "dft", "known_error": "In our tests on 21 metals, its reflectance near 633 nm missed the measured one by 4 percentage points in the median, but by 19 to 28 in copper, TiN and AuAl₂, and in an earlier test by 38 in VN."}, "notes": ["The spectrum is that of independent particles, without local fields or spin–orbit coupling. The free electrons' damping isn't calculated, but taken as 0.1 eV. The transitions between bands are smeared by 0.1 eV, and their lifetimes, which would smooth peaks and dips, are left out.", "A reflectance is a flat surface's at normal incidence, and the colour is that of its mirror reflection in daylight. They and ε are means over polarisations. The film is free-standing and has that mean ε, and the sunlight is AM1.5G. The sphere is far smaller than the wavelength, and a value for a range is a mean over photon energy.", "The lowest plasmon is taken as the first energy at which ε₁ rises through zero with an ε₂ under 2, or under 5 if that zero is sharp. The strongest peak of energy loss can lie far higher. Over 8 eV ε₁ often grazes zero, so the plasmon can be many eV wide, and another zero could have counted. Its energy hasn't been tested against measurement."], "structure": {"cell": {"a": 14.558, "b": 2.896, "c": 10.562, "beta": 116.98}, "sites": [["Ga", "2a", 0, 0, 0], ["Ga", "4i", 0.1628, 0, 0.4924], ["Ga", "4i", 0.3028, 0, 0.248], ["Al", "2d", 0, 0.5, 0.5], ["Al", "4i", 0.0293, 0, 0.7515], ["Al", "4i", 0.3336, 0, 0.0025], ["Al", "4i", 0.3615, 0, 0.7518]], "relaxed_in": "r²SCAN", "starting_structure": "a calculated one from the Alexandria database"}, "values": {"unscreened_plasma_energy_of_free_electrons_eV": 10.33, "least_unscreened_plasma_energy_over_polarisations_eV": 10.03, "polarisation_of_plasmon_and_onset": "none, as they are those of the mean ε", "lowest_plasmon_eV": 14.8, "interband_onset_eV": null, "reflectance_percent": {"450 nm": 94, "550 nm": 94, "633 nm": 94, "650 nm": 94}, "permittivity_at_633_nm": {"ε1": -64, "ε2": 15}, "interband_ε2": {"0.5 eV": 344, "0.75 eV": 182, "1 eV": 90, "1.25 eV": 52, "1.5 eV": 30, "2 eV": 13, "3 eV": 4.0, "5 eV": 0.83}, "plasmonic_quality_−ε1/ε2_at_633_nm": 4.1, "colour_CIELAB": {"L*": 98, "a*": 0, "b*": 0, "C*": 0}, "sunlight_absorbed_by_an_opaque_piece_percent": 6, "daylight_through_a_10_nm_film_percent": 8, "width_of_hyperbolic_range_eV": 0.0, "absorption_of_a_small_sphere_in_water_um2_per_um3": {"400 to 700 nm": 1.5, "700 to 1350 nm": 0.4}, "mean_interband_ε2_from_800_to_2500_nm": 119}, "ground_state": {"method": "r²SCAN", "program": "dft", "energy_above_hull_meV_per_atom": 91, "magnetic_order": "none"}, "notes_on_the_results": {"notes": ["The free electrons' plasma energy is 10.33 eV (10.8 at 43° from c, 10.1 along b and 10.0 at 16° from a). With the transitions between bands, the lowest plasmon lies at 14.80 eV, where the mean ε₁ rises through zero and ε₂, with the free electrons' part, is 0.04.", "The mean ε₂ of the transitions between bands is already over 1 at 0.3 eV, the lowest energy that is looked at, so no onset is given. But it falls under 1 higher up. Counting only energies below 5 eV, it stays there longest from 4.74 eV, and that stretch lasts up to 19 eV, as far as is looked. A clear window, in which it stays under 1 just above the plasmon, is looked for only where the plasmon lies under 5 eV.", "The absorption of a small sphere of it in water has no strong, clear peak between 0.5 and 5 eV, but rises to 15 μm² per μm³ by 5 eV. The sphere's plasmon needs ε₁ near −3.5 and a small ε₂."]}, "run_times": {"this_property": ["r²SCAN single point with independent-particle optics (12 atoms, 300 k-points, 107 bands, k·p interpolation between the k-points): 99 s on 16 vCPUs (AMD EPYC)."]}}